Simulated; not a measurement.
{"formula": "Ba5Cd2Sb5F", "space_group": "Cmcm", "property": "Bader charges", "method": {"name": "r²SCAN+rVV10, with Bader's analysis of the density", "program": "our DFT code", "known_error": "In our tests on over 100 crystals, our DFT code's and VASP's mean charges of an element differed by 0.01 e in the median, and by about 0.3 e at most, in perchlorates, where our DFT code's match a calculation with all the electrons."}, "notes": ["Sites are numbered by element in the order of the structure's list, and are given only where an element's atoms differ by 0.05 e or more.", "A Bader charge is not an oxidation state: in a salt it's usually smaller, and in an alloy it also counts how the atoms share the space.", "Our own script averages the atoms' charges, and gives any maximum of the density on a bond between two like atoms of a non-metal or metalloid to those atoms.", "Electrons between the atoms, as in an electride, count as an atom's unless the density has a maximum there.", "The values leave out spin–orbit coupling."], "caution": "The crystal's structure or ground state is in some doubt; see the notes after the results.", "values": {"mean_charges_e": {"Ba": 1.34, "Cd": 0.15, "Sb": -1.22, "F": -0.88}, "charges_of_unlike_sites_e": {"Ba1": 1.3, "Ba2": 1.45, "Ba3": 1.25, "Ba4": 1.35, "Sb1": -1.38, "Sb2": -1.32, "Sb3": -1.05}, "mean_basin_volumes_Å3": {"Ba": 28.7, "Cd": 25.8, "Sb": 45.6, "F": 17.0}}, "structure": {"cell": {"a": 4.941, "b": 23.175, "c": 15.384}, "sites": [["Ba", "4a", 0, 0, 0], ["Ba", "4c", 0, 0.0958, 0.25], ["Ba", "4c", 0, 0.8989, 0.25], ["Ba", "8f", 0, 0.2755, 0.6184], ["Cd", "8f", 0, 0.3666, 0.0897], ["Sb", "4c", 0, 0.2917, 0.25], ["Sb", "8f", 0, 0.149, 0.0088], ["Sb", "8f", 0, 0.4906, 0.1584], ["F", "4c", 0, 0.6499, 0.25]], "relaxed_in": "r²SCAN+rVV10", "starting_structure": "a measured one from the Crystallography Open Database"}, "ground_state": {"method": "r²SCAN+rVV10", "program": "our DFT code", "energy_above_hull_meV_per_atom": 0, "magnetic_order": "none"}, "notes_on_the_results": {"notes": ["The remaining notes are on the crystal's structure and ground state.", "The ground state's bands, in r²SCAN+rVV10, touch or overlap only slightly, and that functional can close a real gap."]}, "run_times": {"this_property": ["Our DFT code, r²SCAN+rVV10 single point with Bader charges (26 atoms, 120 k-points): 51 s on 16 vCPUs (AMD EPYC)."]}}